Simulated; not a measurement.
{"formula": "Na2Li2NpO4", "space_group": "C2/m", "property": "Mössbauer parameters", "of": {"nucleus": "237Np"}, "method": {"name": "r²SCAN", "program": "dft", "known_error": "In our tests its isomer shifts missed 6 measured ones by 6 mm/s on average, of a range of 92."}, "notes": ["The parameters are for atoms at rest. They are calculated with harder PAW data than usual. Velocities are for the γ ray of 59.54 keV. They are calculated without the U, on the structure and in the magnetic order that r²SCAN+U gave. The coupling is eQVzz, for the ground level's tabulated quadrupole moment Q of +3886 mb (Stone, IAEA, INDC(NDS)-0833, 2021).", "The isomer shift is against NpAl₂, from the density at the nucleus by a straight line that is fitted to the measured shifts of 6 sites. So few sites, of which only one is in a metal, make the known error itself unsure. The one of Np(VI) was missed by 16 mm/s when it was left out of the fit. We haven't compared this nucleus's calculated couplings with measured ones.", "Spin–orbit coupling is left out, which can move the gradients at and beside Np. In our tests it moved some heavy elements' by next to nothing, and Bi's in Bi₂Se₃ by over half.", "The gradients are those of the magnetic state, whose order, uneven filling of the orbitals or slight distortion can give a site a gradient or an asymmetry that the structure's symmetry forbids.", "The remaining notes are on the crystal's structure and ground state.", "The ground state's moments on neptunium are the spins alone, without the orbital moments that spin–orbit coupling brings. The real moments on neptunium, and their order, may be quite different, or they may vanish.", "With spin–orbit coupling a gap in r²SCAN+U is usually too narrow, so it needn't be nearer the real one than the gap without.", "r²SCAN+U can choose the wrong magnetic order, or give one to a crystal that really has none."], "caution": "The crystal's structure or ground state is in some doubt; see the notes after the results.", "structure": {"cell": {"a": 11.121, "b": 3.416, "c": 7.978, "beta": 127.6}, "sites": [["Na", "4i", 0.1732, 0, 0.7783], ["Li", "4i", 0.3428, 0, 0.6126], ["Np", "2a", 0, 0, 0], ["O", "4i", 0.2208, 0, 0.3133], ["O", "4i", 0.4359, 0, 0.1242]], "relaxed_in": "r²SCAN+U (U = 1 eV on Np)", "starting_structure": "a calculated one from the Alexandria database"}, "values": {"sites": {"Np": {"isomer_shift_mm_per_s": -9, "quadrupole_coupling_mm_per_s": null}}}, "ground_state": {"method": "r²SCAN+U", "program": "dft", "energy_above_hull_meV_per_atom": 35, "magnetic_order": "antiferromagnetic"}, "notes_on_the_results": {"notes": ["At Np the calculation gives a quadrupole coupling eQVzz of +58.08 mm/s, from Vzz = +29.7 along a and η = 0.34, with Vzz in 10²¹ V/m².", "No quadrupole coupling is given as a value, since the f shell may be partly filled, and this calculation can't be relied on for which of its orbitals are filled.", "No hyperfine field is given, since at Np it usually comes mostly from the 5f electrons' orbital moment, which needs spin–orbit coupling.", "The remaining notes are on the crystal's structure and ground state.", "The electrons with a U may settle in several states, and this is the lowest that a search found in this cell."]}, "run_times": {"this_property": ["r²SCAN single point, 2 runs (18 atoms, spin-polarised): 17 s (36 k-points) and 26 s (180 k-points) on 16 vCPUs.", "r²SCAN single point with electric field gradients (18 atoms, 180 k-points, spin-polarised, 800 eV cutoff): 90 s on 16 vCPUs (Intel Xeon).", "Together these used 35 vCPU-minutes."]}}